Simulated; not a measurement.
{"formula": "LaInGeS4", "space_group": "P2_1", "property": "point defect", "of": {"defect": "Sb on Ge's site"}, "method": {"name": "HSE06 supercell at one k-point, with the atoms held where r²SCAN+rVV10 left them after a search in PBEsol, and corrected for its size", "program": "VASP 6.6.1, with our DFT code for the band gap and the permittivities, and pydefect 0.10.1 for the correction", "known_error": "Twenty donors' levels were 0.13 eV from measured ones on average, but the eight deeper than 0.1 eV were 0.3 off and the worst 1.2; it binds localised holes less deeply than our study in r²SCAN, by up to 2 eV in the widest gaps."}, "notes": ["Charges from +1 to −1 were calculated, in a supercell of 56 atoms whose images lie 11.3 Å apart. There, at one mean-value k-point, away from Γ, VASP relaxed eleven defect structures with PBEsol, and then, with r²SCAN+rVV10, the best at each charge that the defect held. A relaxation stops, often at its first step in the second functional, once it is predicted to gain under 4 meV more in the first or 8 meV in the second, and that gain is counted. One that runs out of steps may have up to 50 meV left. The size correction (after Kumagai and Oba) uses a static permittivity of 15.1 to 19.4 by axis.", "Only the nearest neighbours are listed, so longer bonds may be left out.", "The remaining notes are on the crystal's structure and ground state.", "The gap in r²SCAN+rVV10 is typically 20 to 30% too narrow, by our tests."], "caution": "Some of these results are doubtful; see the notes after them.", "values": {"host_band_gap_eV": 2.17, "stable_charges": [1, -1], "transition_levels": [{"charges": "+1/-1", "above_valence_band_eV": 0.82, "below_conduction_band_eV": 1.35}]}, "structure": {"cell": {"a": 6.658, "b": 6.712, "c": 8.517, "beta": 107.42}, "sites": [["La", "2a", 0.2355, 0, 0.0554], ["In", "2a", 0.2801, 0.0933, 0.5676], ["Ge", "2a", 0.2111, 0.5316, 0.8064], ["S", "2a", 0.0244, 0.2744, 0.2364], ["S", "2a", 0.0147, 0.2599, 0.7778], ["S", "2a", 0.4046, 0.5675, 0.0688], ["S", "2a", 0.4103, 0.5181, 0.6423]], "relaxed_in": "r²SCAN+rVV10", "starting_structure": "a calculated one from the Open Quantum Materials Database"}, "ground_state": {"method": "r²SCAN+rVV10", "program": "our DFT code", "energy_above_hull_meV_per_atom": 126, "magnetic_order": "none"}, "notes_on_the_results": {"notes": ["VASP then ran HSE06 on four of the defect's structures and on the perfect cell, with the atoms held. Those are the states that were stable in r²SCAN or might become so, and the hybrid hasn't tested any other charge. The valence-band top is the perfect cell's highest level, moved by r²SCAN's step from its k-point to the true top, and the gap of 2.2 eV is HSE06's by our DFT code.", "As the Fermi level rises through the gap, the defect's charge goes from +1 to −1. (+1/−1) lies 0.82 eV above the valence-band top and 1.35 eV below the conduction-band bottom. It takes more than one electron at once (negative U), and there the charge 0 lies 0.13 eV higher.", "Counting from the valence-band top, the study from r²SCAN+rVV10's energies, in the same gap, has (+1/0) at 0.61 eV; (0/−1) at 0.76 eV. That study's energy at a charge of 0 isn't plain r²SCAN's, whose self-interaction tends to spread a carrier. The trapped hole's energy is taken from its orbital, as calculated in the same structure without that carrier.", "At a charge of +1, it has 4 S at 2.35 to 2.39 Å, where Ge had 4 S at 2.20 to 2.23 Å. At a charge of −1, it has 4 S at 2.47 to 2.75 Å, where Ge had 4 S at 2.20 to 2.23 Å, and lies 0.9 Å off the site, and 2 S atoms have moved 0.7 to 0.8 Å away from the defect's site.", "With self-interaction taken out, the study in r²SCAN traps a hole 0.76 eV from the valence-band top, at a charge of 0. Methods can differ by half an eV or more on such a carrier, even on one structure.", "Much of the conduction-band bottom lies on La, whose 4f levels r²SCAN+rVV10 misplaces, so the defect's levels are less sure than usual.", "The remaining notes are on the crystal's structure and ground state.", "The crystal's relaxation moved far from the starting structure."]}, "run_times": {"this_property": ["Our DFT code, r²SCAN single point (14 atoms, 24 k-points): 12 s on 4 vCPUs (AMD EPYC).", "Our DFT code, r²SCAN single point (14 atoms, 120 k-points): 12 s on 16 vCPUs (AMD EPYC).", "Our DFT code, r²SCAN single point with band energies, 2 runs (14 atoms, 24 k-points): 17 s (bands at 74 k-points) and 19 s (bands at 85 k-points) on 16 vCPUs (AMD EPYC).", "Our DFT code, r²SCAN single point with band energies (14 atoms, 60 k-points, bands at 4 k-points): 20 s on 4 vCPUs (AMD EPYC).", "Our DFT code, HSE06 single point with band energies (14 atoms, 24 k-points, bands at 4 k-points): 2.7 min on 16 vCPUs (AMD EPYC).", "Our DFT code, r²SCAN DFPT Γ-point phonons, permittivity and Born charges with their ground state (14 atoms, 48 k-points, further k-points of its own for the field's response): 83 s on 16 vCPUs (AMD EPYC).", "pydefect, finite-size charge corrections, 20 runs: 2 to 5 s each on 4 vCPUs, summing to 53 s.", "Its runs, timed or not, include those on the perfect crystal, and the semilocal search for the defect's structures."]}}